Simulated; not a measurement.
{"formula": "Ba4Ge3S9Cl2", "space_group": "P6_3", "property": "an insulator's quasiparticle gap, with spin–orbit coupling", "method": {"name": "G₀W₀ with spin–orbit coupling, starting from the crystal as relaxed in r²SCAN+rVV10", "program": "dft", "run_in": "G₀W₀ with spin–orbit coupling", "as_run": ["G₀W₀ from r²SCAN, by the DFT code, on the structure that r²SCAN+rVV10 relaxed in the DFT code, with the screening's full dependence on frequency and without phonons. Each band edge is then moved as spin–orbit coupling moves it in r²SCAN."], "by_quantity": ["band gap, least direct gap: G₀W₀ from r²SCAN, plus r²SCAN's shift by spin–orbit coupling"], "in_general": "One step of many-body perturbation theory corrects the band edges, usually r²SCAN's. With elements beyond Ni, each then moves as spin–orbit coupling moves it in r²SCAN. Excitons and phonons are left out. On 23 heavy-atom crystals it missed measured gaps by 0.2 eV on average and 0.9 at worst, mostly too wide. Beyond those, CsF's was 0.8 too narrow. Copper's filled d levels make gaps about 1 eV too narrow, probably partly because our basis is incomplete. The DFT code calculates the quasiparticle levels, and r²SCAN's with and without the coupling. Our own scripts extrapolate the first in plane waves and k-points, interpolate them onto the crystal's denser bands, and add the coupling's effect.", "caveats": ["No parameter was fitted to measurement, but r²SCAN is G₀W₀'s usual start here because it came nearest to measured gaps in tests, which may have included this crystal."]}, "notes": ["G₀W₀ from r²SCAN, by the DFT code, on the structure that r²SCAN+rVV10 relaxed in the DFT code, with the screening's full dependence on frequency and without phonons. Each band edge is then moved as spin–orbit coupling moves it in r²SCAN."], "structure": {"cell": {"a": 9.787, "c": 12.058}, "sites": [["Ba", "2b", "1/3", "2/3", 0], ["Ba", "6c", 0.076, 0.3294, 0.6836], ["Ge", "6c", 0.1154, 0.4459, 0.3524], ["S", "6c", 0.0707, 0.7535, 0.9393], ["S", "6c", 0.0863, 0.4241, 0.1738], ["S", "6c", 0.1147, 0.6635, 0.4164], ["Cl", "2a", 0, 0, 0.2196], ["Cl", "2b", "1/3", "2/3", 0.7411]], "relaxed_in": "r²SCAN+rVV10", "starting_structure": "a measured one from the Crystallography Open Database"}, "values": {"band_gap_by_G₀W₀_plus_r²SCAN's_shift_by_spin–orbit_coupling_in_eV": 4.47, "least_direct_gap_by_G₀W₀_plus_r²SCAN's_shift_by_spin–orbit_coupling_in_eV": 4.51, "excess_of_the_least_direct_gap_over_the_band_gap_by_G₀W₀_plus_r²SCAN's_shift_by_spin–orbit_coupling_in_eV": 0.04}, "notes_on_the_results": {"notes": ["Band gap in G₀W₀, with spin–orbit coupling: 4.47 eV, indirect, from M to Γ. The least direct gap is 4.51 eV, at Γ. Other k-points, in another valley or along a flat band, lie so near an edge in energy that whether the gap is direct is too close to tell. Taken at face value, the valence band is 0.01 eV lower at H than at M. Without the coupling the band gap is 4.48 eV. The steps and the error that follow are of that gap.", "In r²SCAN without rVV10, G₀W₀'s two edge states lie 3.07 eV apart. With bare exact exchange in place of r²SCAN's exchange and correlation they would lie 10.2 eV apart, so screening takes back 5.7 eV. The quasiparticles' weights Z are 0.77 at the top and 0.80 at the bottom.", "Convergence: 8 k-points, with the screening and the empty bands cut off at 100 eV, give an unconverged 4.50 eV. Extrapolating the mesh, from 4 and 8 points, changes that by 0.00 eV. Extrapolating the basis, by runs with harder PAW files and cutoffs of up to 260 eV on a coarser mesh, and by a remainder that is fitted to higher cutoffs in small cells, changes it by −0.03 eV. The numerical error is about ±0.05 eV, mostly from the basis."], "on_the_method": {"caveats": ["The numerical error is about ±0.05 eV, mostly from the basis."], "uncertainty_of_the_calculation": {"band gap": "0.05 eV"}}}, "run_times": {"this_calculation": ["G₀W₀@r²SCAN quasiparticle energies with their ground state, 3 runs (36 atoms): from 21 s (1 k-point, 2,421 bands, 100 eV screening cutoff) to 69 s (4 k-points, 2,421 bands, 100 eV screening cutoff) on 16 vCPUs (AMD EPYC), summing to 2.4 min.", "G₀W₀@r²SCAN quasiparticle energies with their ground state, 3 runs (36 atoms): from 86 s (2×2×2 k-mesh, 2,421 bands, 100 eV screening cutoff) to 9.6 min (1 k-point, 9,672 bands, 260 eV screening cutoff) on 60 vCPUs, summing to 13 min.", "r²SCAN single point (36 atoms, 18 k-points): 22 s on 4 vCPUs (AMD EPYC).", "r²SCAN single point (36 atoms, 48 k-points): 14 s on 16 vCPUs (AMD EPYC).", "r²SCAN single point with band energies, 3 runs (36 atoms, 18 k-points): from 11 s (bands at 3 k-points) to 44 s (bands at 36 k-points) on 16 vCPUs (AMD EPYC), summing to 90 s.", "r²SCAN+SOC single point with band energies (36 atoms, 18 k-points, with a search for the band edges over many further k-points): 78 s on 16 vCPUs (AMD EPYC).", "r²SCAN+rVV10 single point with band energies (36 atoms, 18 k-points, bands at 3 k-points): 20 s on 16 vCPUs (AMD EPYC).", "Together these used 14 vCPU-hours."]}}